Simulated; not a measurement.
{"formula": "Nb2Ni9Al", "space_group": "P4/mmm", "property": "optical response and colour of a metal", "method": {"name": "r²SCAN", "program": "dft", "known_error": "In our tests on 21 metals, its reflectance near 633 nm missed the measured one by 4 percentage points in the median, but by 19 to 28 in copper, TiN and AuAl₂, and in an earlier test by 38 in VN."}, "notes": ["The spectrum is that of independent particles, without local fields or spin–orbit coupling. The free electrons' damping isn't calculated, but taken as 0.1 eV. The transitions between bands are smeared by 0.1 eV, and their lifetimes, which would smooth peaks and dips, are left out.", "A reflectance is a flat surface's at normal incidence, and the colour is that of its mirror reflection in daylight. They and ε are means over polarisations. The film is free-standing and has that mean ε, and the sunlight is AM1.5G. The sphere is far smaller than the wavelength, and a value for a range is a mean over photon energy.", "The lowest plasmon is taken as the first energy at which ε₁ rises through zero with an ε₂ under 2, or under 5 if that zero is sharp. The strongest peak of energy loss can lie far higher. Over 8 eV ε₁ often grazes zero, so the plasmon can be many eV wide, and another zero could have counted. Its energy hasn't been tested against measurement."], "values": {"unscreened_plasma_energy_of_free_electrons_eV": 2.31, "least_unscreened_plasma_energy_over_polarisations_eV": 1.8, "polarisation_of_plasmon_and_onset": "across c", "lowest_plasmon_eV": 16.4, "interband_onset_eV": null, "reflectance_percent": {"450 nm": 62, "550 nm": 63, "633 nm": 63, "650 nm": 63}, "permittivity_at_633_nm": {"ε1": 3.1, "ε2": 39}, "interband_ε2": {"0.5 eV": 25, "0.75 eV": 34, "1 eV": 39, "1.25 eV": 51, "1.5 eV": 54, "2 eV": 39, "3 eV": 22, "5 eV": 7.6}, "colour_CIELAB": {"L*": 83, "a*": 0, "b*": 0, "C*": 1}, "sunlight_absorbed_by_an_opaque_piece_percent": 37, "daylight_through_a_10_nm_film_percent": 11, "width_of_hyperbolic_range_eV": 0.0, "absorption_of_a_small_sphere_in_water_um2_per_um3": {"400 to 700 nm": 8.8, "700 to 1350 nm": 2.3}, "mean_interband_ε2_from_800_to_2500_nm": 42}, "structure": {"cell": {"a": 3.616, "c": 10.741}, "sites": [["Nb", "2g", 0, 0, 0.3257], ["Ni", "1c", 0.5, 0.5, 0], ["Ni", "2e", 0, 0.5, 0.5], ["Ni", "2h", 0.5, 0.5, 0.3324], ["Ni", "4i", 0, 0.5, 0.1621], ["Al", "1a", 0, 0, 0]], "relaxed_in": "r²SCAN", "starting_structure": "a calculated one from the Alexandria database"}, "ground_state": {"method": "r²SCAN", "program": "dft", "energy_above_hull_meV_per_atom": 46, "magnetic_order": "none"}, "notes_on_the_results": {"notes": ["The free electrons' plasma energy is 2.31 eV (2.5 across c and 1.8 along c). The plasmon is given for light polarised across c, where the crystal conducts best. That polarisation's ε₁ first rises through zero at 0.42 eV, but with an ε₂ of 43 that is too damped to count as a plasmon. The lowest zero that is sharp, or has little loss, is the plasmon at 16.40 eV.", "Up to 8 eV, the mean ε₂ of the transitions between bands has a local peak of 59 at 1.4 eV. For light polarised across c, the ε₂ of the transitions between bands is already over 1 at 0.3 eV, the lowest energy that is looked at, so no onset is given. A clear window, in which it stays under 1 just above the plasmon, is looked for only where the plasmon lies under 5 eV.", "The absorption of a small sphere of it in water has no strong, clear peak between 0.5 and 5 eV, but rises to 70 μm² per μm³ by 5 eV. The sphere's plasmon needs ε₁ near −3.5 and a small ε₂.", "From 0.32 eV to 0.42 eV, ε₁ is negative for one polarisation and positive for another. But to count as hyperbolic it has to be larger in size than ε₂ in both, and no such range is 0.05 eV wide. Within that stretch it comes nearest at 0.37 eV, where ε is −11 + 58i across c and 9.2 + 38i along c."]}, "run_times": {"this_property": ["r²SCAN single point with independent-particle optics (12 atoms, 432 k-points, 198 bands, k·p interpolation between the k-points): 2.0 min on 4 vCPUs (AMD EPYC)."]}}